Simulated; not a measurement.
{"formula": "V4Mo3Mn", "space_group": "P4/mmm", "property": "plasma frequency and Fermi velocity", "method": {"name": "r²SCAN", "program": "The DFT code and BoltzTraP2 26.3.1", "known_error": "In our tests on 28 metals, its plasma frequencies missed the measured ones by 13% in the median and were mostly too high, most of all in the magnets Fe and FeSn, at 1.7 and 2.6 times the measured."}, "notes": ["BoltzTraP2 interpolated the bands from 1584 irreducible k-points. The sums over the Fermi surface are at 300 K, without spin–orbit coupling. The plasma frequency is Drude's, unscreened. All electrons are taken to have one mean free path λ, which isn't calculated. Correlations that make electrons heavier are left out.", "These are the figures of the magnetic order that is given, and can change much with that order.", "The remaining notes are on the crystal's structure and ground state.", "r²SCAN can give a metal moments that are too large, or that the real one lacks, and can choose the wrong order."], "caution": "The crystal's structure or ground state is in some doubt; see the notes after the results.", "structure": {"cell": {"a": 3.047, "c": 12.154}, "sites": [["V", "2g", 0, 0, 0.1264], ["V", "2g", 0, 0, 0.3769], ["Mo", "1c", 0.5, 0.5, 0], ["Mo", "2h", 0.5, 0.5, 0.2527], ["Mn", "1d", 0.5, 0.5, 0.5]], "relaxed_in": "r²SCAN", "starting_structure": "a calculated one from the Alexandria database"}, "values": {"plasma_frequency_eV": 4.95, "rms_fermi_velocity_1e5_m_per_s": 4.73, "resistivity_times_mean_free_path_1e-16_ohm_m2": 10.2, "lowest_plasma_frequency_eV": 2.68, "highest_plasma_frequency_eV": 5.75, "resistivity_times_mean_free_path_along_best_axis_1e-16_ohm_m2": 7.68, "resistivity_times_mean_free_path_along_worst_axis_1e-16_ohm_m2": 29.1}, "ground_state": {"method": "r²SCAN", "program": "dft", "energy_above_hull_meV_per_atom": 27, "magnetic_order": "antiferromagnetic", "kind_of_order_is_decided_in_this_method": false}, "notes_on_the_results": {"notes": ["The plasma frequency is 5.75 eV in the ab plane and 2.68 along c, with a root mean square of 4.95. On their own k-mesh, these sums have 0.59 states per eV and atom at the Fermi level.", "The resistivity times λ is 7.68 × 10⁻¹⁶ Ω m² in the ab plane and 29.1 along c, with a harmonic mean of 10.2.", "The remaining notes are on the crystal's structure and ground state.", "The magnetic order is undecided, since the lowest states are too close to rank with confidence."]}, "run_times": {"this_property": ["r²SCAN single point with band energies, 13 runs (16 atoms, 392 k-points, spin-polarised): from 30 s (bands at 55 k-points) to 89 s (bands at 320 k-points) on 16 vCPUs (AMD EPYC), summing to 13 min.", "BoltzTraP2, band interpolation and Boltzmann transport, 5 runs (16 atoms, 38 bands): from 10 s (264 irreducible k-points) to 49 s (1,584 irreducible k-points) on 4 vCPUs (AMD EPYC), summing to 96 s.", "Together these used 3.7 vCPU-hours."]}}